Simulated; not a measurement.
{"film": "amorphous In–Zn oxide (In:Zn = 2:1)", "defect": "one H in an oxygen vacancy", "method": "Plane-wave PAW DFT in VASP 6.6.1, with the potentials In_d, Ga_d_GW, Zn, O and H, at 450 eV, in a periodic amorphous cell of about 72 metal atoms, made self-consistent at the one k-point (¼, ¼, ¼). Each run begins with a rough one in PBEsol, which in a charged cell gives a BRMIX warning, as it starts from neutral atoms. Every run is a single point at a structure that r²SCAN relaxed in our DFT code, in a cell that a learned potential had quenched. A defect's structure is a minimum from a search about one site. It needn't be the lowest there, nor its charge the stable one. The cell has one defect for about 100 O, and a uniform background cancels any charge. Its O are matched to the perfect film's by the least movement, which also names any vacant site, and a distance from the defect is from the nearest of that site and its H. r²SCAN and LAK are meta-GGAs, and HSE06 is a screened hybrid. A quadrupole coupling, as NMR sees it, is C_Q = eQV_zz/h, where V_zz is the largest principal value in size of the electric field gradient at the nucleus, with the atoms at rest and no spin. η is that tensor's asymmetry, from 0 to 1, and near 1 the sign of C_Q means little. Q is 2.85783 for ²H, −25.58 for ¹⁷O, 772 for ¹¹⁵In, 107 for ⁷¹Ga and 122 for ⁶⁷Zn, in mb (Pyykkö, Mol. Phys. 116, 1328, 2018), the last good to 8%. The cores are frozen, so their polarisation is left out. The atoms described are any H, any hydroxyl's O, the nearest metal to any H on metal and, where electrons are trapped, the nearby metal or pair of metals whose spheres gain most s electrons in r²SCAN. Beside an H, those must also match the metals that hold the electrons in our DFT code. If that leaves no O or no metal, the most changed one is added, which is that within 4 Å whose 1s level the defect moves most, up or down. In, Ga and Zn count as bonded to O within 2.65, 2.35 and 2.5 Å, and to H within 2.45, 2.2 and 2.25, and H to O within 1.3.", "film's_making": "The film is modelled by 8 cubic, periodic and stoichiometric cells of 168 atoms, with no surface and no hydrogen of their own. A learned potential cooled each from a melt, at 30 K/ps from 1,900 to 700 K, at no pressure. Most compositions were cooled more slowly, but those like this one then tend to crystallise. r²SCAN relaxed the cells to zero pressure, though a cube keeps a shear stress of about 1 GPa, and aged them: it put a vacancy (neutral, and +2) or a proton at each O, or a hydride beside each metal atom, relaxed, undid that and relaxed again, and kept any form that was over 0.04 eV lower with no O–O or metal–metal bond. A wider search can still find lower ones. A sputtered or ALD film isn't made so, and its structure may differ.", "known_errors": "Against PySCF's r²SCAN with all electrons in 11 small molecules, the gradients at In, Ga and Zn were on average 10 to 12% too small with the usual potentials, and 2 to 4% with semicore ones, which free the next s and p shells. With either they were about 4% too small at O, and 3% too large at H. In four cells of amorphous InGaZnO₄, semicore potentials raised In's by 10%, Ga's by 9% and Zn's by 4%. No value here is corrected for that. In five defects' cells with the usual potentials, a cutoff of 600 eV or four k-points moved an element's in r²SCAN by under 1% on average. No larger cell was tried, and no second code has repeated a film.", "lab_check": "Against seven measured couplings of Zn, Ga and O in crystalline oxides and hydroxides, r²SCAN's median miss was 20%, which misses our bar of 15%, LAK's 20% and HSE06's 18%. r²SCAN's were 20 to 26% too small at three Ga, 43% at the one Zn, and up to 17% too large at three O. With semicore potentials, which we tried afterwards, its median miss was 18%. We found none at In or H, or in a film.", "series": "Quadrupole couplings: single H atoms in oxygen vacancies in amorphous In–Zn oxide (In:Zn = 2:1)", "cell": {"name": "cell 2, site 156", "atoms_with_no_defect": "In48 Zn24 O96", "side_Å": 13.0, "film's_density_g/cm³": 6.48}, "charge": "−1", "hydrogen_is": "H on metal", "metals_about_the_vacant_site_in_the_perfect_film": "In3Zn", "atoms_within_4_Å_of_the_defect_or_described_below,_by_their_numbers_in_this_cell,_xyz_in_Å": "the vacant site: 2.26 -2.06 2.19; H 167: 0.00 0.00 0.00; Zn 48: -1.21 1.24 -0.15; Zn 69: 1.16 -2.95 1.14; In 14: 3.72 -2.03 1.07; In 43: 0.89 -1.02 -1.33; In 3: 2.83 -2.90 4.19; O 143: -1.31 -1.21 -1.69; O 126: 1.69 0.56 1.73; In 9: -0.19 0.00 2.52; O 123: -0.33 -2.00 1.84; O 115: 0.11 2.54 -0.65; O 97: 4.65 -3.17 2.90; O 153: 3.52 -0.89 4.34; In 31: 1.92 2.04 0.24; O 134: -1.41 1.65 1.82; O 151: 1.87 0.86 -2.04; Zn 66: 2.35 0.50 3.63; O 84: 0.75 -2.57 4.80; O 138: 4.95 -0.36 1.83; O 107: 2.95 -1.46 -0.97; O 94: 0.91 -4.87 1.02; O 104: -2.86 1.32 -1.11; O 150: 0.62 -3.16 -0.97; Zn 50: 0.46 2.15 -2.65; O 154: 2.26 -4.91 4.44; In 37: 5.59 -1.42 3.54; O 74: 0.61 0.33 4.40; In 33: -3.38 -0.75 -1.24; O 149: -3.68 -0.69 0.91; O 72: 0.89 -1.32 -3.52; O 162: -1.14 1.33 -3.44; In 11: -1.31 -2.78 3.49; Zn 51: -3.12 0.56 2.33; In 44: -1.39 -3.34 -1.57; O 78: 5.81 -2.31 0.43; In 0: 1.59 -5.96 2.73", "about_this_form": ["A wider search in r²SCAN has since found a lower form at this site and charge.", "In r²SCAN this form's highest filled level lies over the conduction edge or within 0.3 eV of it, so in a larger cell the band may take its electrons.", "Its H is bonded as at charge +1, and metals nearby trap the two further electrons. Except in Ga-rich films with no In, such forms nearly always lie over their site's form at +1 in HSE06, even with the Fermi level at the conduction edge."], "nuclei": [{"nucleus": "²H of atom 167", "is": "an H on metal", "neighbours_(and_how_many_O_each_metal_has)": "Zn at 1.74 Å (3 O), In at 1.90 Å (5 O); nearest O at 2.46 and 2.48 Å", "C_Q_MHz": {"r²SCAN": 0.052, "LAK": 0.054, "HSE06": 0.055}, "η": {"r²SCAN": 0.39, "LAK": 0.39, "HSE06": 0.38}}, {"nucleus": "¹⁷O of atom 126", "is": "the most changed O within 4 Å", "neighbours_(and_how_many_O_each_metal_has)": "Zn at 2.01 Å (4 O), In at 2.11 Å (5 O), In at 2.11 Å (6 O)", "from_the_defect_Å": 2.48, "in_the_perfect_film": "Zn at 2.09 Å (4 O), In at 2.15 Å (6 O), In at 2.17 Å (5 O), In at 2.21 Å (6 O)", "moved_from_there_Å": 1.69, "in_the_perfect_film_in_r²SCAN": {"C_Q_MHz": 2.3, "η": 0.94}, "C_Q_MHz": {"r²SCAN": -3.82, "LAK": -3.6, "HSE06": -4.07}, "η": {"r²SCAN": 0.95, "LAK": 0.93, "HSE06": 0.97}}, {"nucleus": "⁶⁷Zn of atom 48", "is": "the nearest metal to an H on metal", "neighbours": "O at 1.91, 1.92 and 2.02 Å; H at 1.74 Å; nearest metal In at 3.12 Å", "from_the_defect_Å": 1.74, "in_the_perfect_film": "O at 1.91, 1.92, 2.05 and 2.09 Å; nearest metal In at 3.01 Å", "moved_from_there_Å": 0.12, "in_the_perfect_film_in_r²SCAN": {"C_Q_MHz": 23.9, "η": 0.77}, "C_Q_MHz": {"r²SCAN": -19.9, "LAK": -20.1, "HSE06": -20.3}, "η": {"r²SCAN": 0.7, "LAK": 0.67, "HSE06": 0.68}}, {"nucleus": "¹¹⁵In of atom 14", "is": "a metal with a share of the trapped electrons", "neighbours": "O at 2.21, 2.22, 2.25 and 2.36 Å; nearest metal Zn at 2.72 Å", "from_the_defect_Å": 1.84, "in_the_perfect_film": "O at 2.10, 2.11, 2.13, 2.19 and 2.28 Å; nearest metal In at 3.09 Å", "moved_from_there_Å": 0.28, "s_electrons_gained_in_r²SCAN": 0.15, "in_the_perfect_film_in_r²SCAN": {"C_Q_MHz": 303, "η": 0.63}, "C_Q_MHz": {"r²SCAN": -321, "LAK": -329, "HSE06": -340}, "η": {"r²SCAN": 0.85, "LAK": 0.81, "HSE06": 0.83}}, {"nucleus": "⁶⁷Zn of atom 69", "is": "a metal with a share of the trapped electrons", "neighbours": "O at 1.90, 1.94 and 2.19 Å; nearest metal In at 2.72 Å", "from_the_defect_Å": 1.76, "in_the_perfect_film": "O at 1.90, 1.91, 1.99 and 2.08 Å; nearest metal In at 3.16 Å", "moved_from_there_Å": 0.37, "s_electrons_gained_in_r²SCAN": 0.05, "in_the_perfect_film_in_r²SCAN": {"C_Q_MHz": 24.2, "η": 0.92}, "C_Q_MHz": {"r²SCAN": 26.2, "LAK": 27.2, "HSE06": 27.2}, "η": {"r²SCAN": 0.66, "LAK": 0.57, "HSE06": 0.61}}], "other_atoms_within_4_Å": {"columns": "the atom (and its neighbours), its distance from the defect in Å, C_Q in MHz in the perfect film in r²SCAN, the same here in r²SCAN, LAK and HSE06, and η here in r²SCAN", "rows": ["In 43 (5 O and 1 H, was 6 O) 1.90 93 123 123 130 0.55", "In 3 (5 O, was 6 O) 2.24 211 261 256 271 0.63", "O 143 (In4) 2.46 -1.81 2.78 2.67 2.84 0.48", "In 9 (5 O) 2.53 -138 69 69 77 0.94", "O 123 (In2Zn) 2.61 2.63 3.72 3.36 3.99 0.19", "O 115 (InZn3) 2.62 1.26 2.00 -1.91 -2.10 0.99", "O 97 (In3Zn) 2.73 2.31 -2.24 -2.15 -2.30 0.32", "O 153 (In3Zn) 2.75 -1.96 -1.83 -1.75 -1.92 0.71", "In 31 (6 O) 2.81 -208 255 254 269 0.95", "O 134 (In2Zn2) 2.83 -3.60 -3.23 -3.08 -3.43 0.13", "O 151 (In4Zn, was In3Zn) 2.90 -1.88 -1.93 -1.85 -1.99 0.64", "Zn 66 (4 O) 2.94 21.1 21.8 22.0 22.0 0.76", "O 84 (In3Zn) 3.05 2.27 2.00 -1.85 2.15 0.92", "O 138 (In4) 3.21 -1.85 -2.21 -2.09 -2.29 0.39", "O 107 (In3Zn) 3.29 -2.62 -1.02 -1.03 -1.19 0.71", "O 94 (In3Zn) 3.33 -1.59 2.45 2.24 2.61 0.86", "O 104 (InZn3) 3.34 1.37 1.42 1.33 1.51 0.20", "O 150 (In3Zn) 3.36 2.76 3.73 3.47 3.97 0.35", "Zn 50 (5 O) 3.44 11.9 14.3 14.7 14.7 0.88", "O 154 (In4) 3.63 -1.86 -1.35 -1.42 -1.27 0.83", "In 37 (5 O) 3.65 218 204 201 214 0.86", "O 74 (InZn2) 3.65 -4.97 3.83 3.56 3.98 0.73", "In 33 (6 O) 3.68 186 214 211 224 0.07", "O 149 (In2Zn2) 3.85 2.42 2.27 2.07 2.33 0.72", "O 72 (In3Zn) 3.86 -0.96 -1.16 -1.13 -1.14 0.44", "O 162 (In2Zn2) 3.86 2.10 2.27 2.19 2.36 0.45", "In 11 (6 O) 3.87 278 230 228 241 0.62", "Zn 51 (4 O) 3.94 -17.6 -15.3 -15.6 -15.8 0.55", "In 44 (5 O) 3.94 316 324 321 342 0.20", "O 78 (In2Zn2) 3.97 -3.16 3.18 3.09 3.27 0.91", "In 0 (5 O) 3.99 -108 -148 -147 -154 0.16"]}, "run_times": ["r²SCAN ground state, with core levels and field gradients, in VASP, 2 runs (168 atoms): 480 to 731 s each on 16 vCPUs (AMD EPYC).", "LAK ground state, with core levels and field gradients, in VASP (168 atoms): 827 s on 16 vCPUs (AMD EPYC).", "HSE06 ground state, with core levels and field gradients, in VASP (168 atoms): 2,697 s on 16 vCPUs (AMD EPYC)."]}